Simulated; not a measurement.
{"formula": "Pd2Cu3", "space_group": "P4/mmm", "property": "orbital make-up of the electronic states", "method": {"name": "r²SCAN, with Löwdin's projections of the states", "program": "our DFT code", "known_error": "In our tests on 61 crystals, our DFT code and VASP agreed within 0.05 eV on a centre and 1 point on a share nine times in ten, but another choice of orbitals often changes a share by 10 to 60% of itself, and typically moves a centre by 0.1 eV, or by 0.3 for an early metal's d and 0.7 for a metal's p."}, "notes": ["Our DFT code projects the states on free atoms' orbitals, made orthogonal by Löwdin's method, and our own script averages over energy, so counts and shares are approximate.", "A shell's centre is the mean energy of the middle 80% of its filled states, over all its element's atoms, and its marks are the means around their 10% and 90% points. Its count includes its share of the bonds, so a formally empty shell has one too.", "Energies are from the Fermi level, and states are counted down to −12 eV. A shell may have gaps between its marks, so its centre is a mean and needn't be a level. Weight in a distant band can pull a mark far out, and the centre too.", "Densities of states are of both spins, and are converged to about 5%, except beside narrow peaks and in dips. Those at the Fermi level are averaged over about 0.1 eV, so beside a steep edge they take in its tail.", "The rest of the states lies in shells that aren't named, such as most elements' outer s, or in no orbital, as between the atoms. Most metals' empty p shells aren't projected on, so their neighbours' counts and shares take in part of that weight."], "structure": {"cell": {"a": 2.973, "c": 14.56}, "sites": [["Pd", "2g", 0, 0, 0.1912], ["Pd", "2g", 0, 0, 0.3971], ["Cu", "1a", 0, 0, 0], ["Cu", "1d", 0.5, 0.5, 0.5], ["Cu", "2h", 0.5, 0.5, 0.0891], ["Cu", "2h", 0.5, 0.5, 0.2949]], "relaxed_in": "r²SCAN", "starting_structure": "a calculated one from the Materials Project"}, "values": {"filled_shells": {"Pd 4d": {"electrons_per_atom": 9.5, "centre_eV": -2.57, "lower_mark_eV": -4.6, "upper_mark_eV": -0.6}, "Cu 3d": {"electrons_per_atom": 9.8, "centre_eV": -2.33, "lower_mark_eV": -4.1, "upper_mark_eV": -1.0}}, "states_at_the_fermi_level_per_eV_per_atom": 0.28, "mean_states_per_eV_per_atom_in_ranges_from_the_fermi_level": {"−1.5 to 0 eV": 2.02, "−0.3 to 0 eV": 0.55, "0 to 0.3 eV": 0.25, "0 to 1.5 eV": 0.25}, "shares_at_the_fermi_level_percent": {"Pd 4d": 33, "Cu 3d": 31, "the rest": 36}, "states_at_the_fermi_level_per_eV_per_atom_of_its_element": {"Pd 4d": 0.23, "Cu 3d": 0.14}}, "ground_state": {"method": "r²SCAN", "program": "our DFT code", "energy_above_hull_meV_per_atom": 8, "magnetic_order": "none"}, "notes_on_the_results": {"notes": ["Within 1.5 eV of the Fermi level the density of states, per eV and atom and averaged over about 0.1 eV, is highest (4.00) at −1.40 eV. It stays above half of that from −2.28 to −0.98 eV, which reaches beyond those 1.5 eV. Within 1.5 eV of the Fermi level it is lowest (0.22) at +0.60 eV."]}, "run_times": {"this_property": ["Our DFT code, r²SCAN single point with density of states (10 atoms, 432 k-points, 2,420-point k-mesh for the density of states): 43 s on 16 vCPUs (Intel Xeon)."]}}